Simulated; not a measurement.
{"formula": "Sc3Zr2Bi3", "space_group": "P6_3/mcm", "property": "Bader charges", "method": {"name": "r²SCAN, with Bader's analysis of the density", "program": "our DFT code", "known_error": "In our tests on over 100 crystals, our DFT code's and VASP's mean charges of an element differed by 0.01 e in the median, and by about 0.3 e at most, in perchlorates, where our DFT code's match a calculation with all the electrons."}, "notes": ["A Bader charge is not an oxidation state: in a salt it's usually smaller, and in an alloy it also counts how the atoms share the space.", "Our own script averages the atoms' charges, and gives any maximum of the density on a bond between two like atoms of a non-metal or metalloid to those atoms.", "Electrons between the atoms, as in an electride, count as an atom's unless the density has a maximum there.", "The values leave out spin–orbit coupling."], "values": {"mean_charges_e": {"Sc": 1.3, "Zr": 0.84, "Bi": -1.86}, "mean_basin_volumes_Å3": {"Sc": 15.4, "Zr": 18.5, "Bi": 37.0}}, "structure": {"cell": {"a": 8.695, "c": 5.924}, "sites": [["Sc", "6g", 0.2564, 0, 0.25], ["Zr", "4d", "1/3", "2/3", 0], ["Bi", "6g", 0.6195, 0, 0.25]], "relaxed_in": "r²SCAN", "starting_structure": "a calculated one from the Alexandria database"}, "ground_state": {"method": "r²SCAN", "program": "our DFT code", "energy_above_hull_meV_per_atom": 36, "magnetic_order": "none"}, "run_times": {"this_property": ["Our DFT code, r²SCAN single point with Bader charges (16 atoms, 324 k-points): 52 s on 4 vCPUs (AMD EPYC)."]}}